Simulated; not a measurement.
{"formula": "CuMgGe2O6", "space_group": "C2/c", "property": "electric field gradients and quadrupole couplings", "method": {"name": "r²SCAN+U (U = 3 eV on Cu)", "program": "dft", "known_error": "In our tests on 74 crystals, none a known magnet or with a U, 83 quadrupole couplings lay typically 10% from the measured ones, but small ones can be far off, and in four salts with nearly degenerate d orbitals Fe's Mössbauer splittings were mostly 1.6 to 3 times too large."}, "notes": ["The gradients are for atoms at rest. Vzz is the tensor's principal value of largest size. A coupling is the size of eQVzz/h, for the isotope's tabulated quadrupole moment Q (Stone, IAEA, INDC(NDS)-0833, 2021). A site's number counts its element's sites in the structure's order.", "The gradients are those of the magnetic state, whose order, uneven filling of the orbitals or slight distortion can give a site a gradient or an asymmetry that the structure's symmetry forbids. Where it makes a site's atoms differ, the largest is given. An NQR line leaves out the hyperfine field of that order, which would split it.", "The remaining notes are on the crystal's structure and ground state.", "In our tests on ten oxides and oxychlorides of divalent Cu, the gap in r²SCAN with a U missed measured ones by 0.4 eV on average, and was from 1.0 too narrow to 0.4 too wide.", "r²SCAN+U can choose the wrong magnetic order, or give one to a crystal that really has none."], "caution": "The crystal's structure or ground state is in some doubt; see the notes after the results.", "values": {"sites": {"Cu": {"Vzz_1e21_V_per_m2": 20.5, "asymmetry": 0.02, "Vzz_axis": "towards a neighbouring O", "isotope": "63Cu", "quadrupole_coupling_size_MHz": 109, "highest_NQR_line_MHz": 54.5}, "Mg": {"Vzz_1e21_V_per_m2": -0.87, "asymmetry": 0.65, "isotope": "25Mg", "quadrupole_coupling_size_MHz": 4.16, "highest_NQR_line_MHz": 1.17}, "Ge": {"Vzz_1e21_V_per_m2": -9.53, "asymmetry": 0.34, "isotope": "73Ge", "quadrupole_coupling_size_MHz": 45.2, "highest_NQR_line_MHz": 7.46}, "O1": {"Vzz_1e21_V_per_m2": 10.6, "asymmetry": 0.76, "isotope": "17O", "quadrupole_coupling_size_MHz": 6.55, "highest_NQR_line_MHz": 1.8}, "O2": {"Vzz_1e21_V_per_m2": 9.5, "asymmetry": 0.27, "isotope": "17O", "quadrupole_coupling_size_MHz": 5.88, "highest_NQR_line_MHz": 1.74}, "O3": {"Vzz_1e21_V_per_m2": -11.0, "asymmetry": 0.77, "isotope": "17O", "quadrupole_coupling_size_MHz": 6.82, "highest_NQR_line_MHz": 1.87}}}, "structure": {"cell": {"a": 9.739, "b": 9.028, "c": 5.152, "beta": 103.59}, "sites": [["Cu", "4e", 0, 0.2331, 0.25], ["Mg", "4e", 0, 0.5921, 0.25], ["Ge", "8f", 0.1991, 0.0931, 0.7721], ["O", "8f", 0.1151, 0.2464, 0.6077], ["O", "8f", 0.1175, 0.4131, 0.1338], ["O", "8f", 0.1392, 0.0669, 0.0722]], "relaxed_in": "r²SCAN+U (U = 3 eV on Cu)", "starting_structure": "a calculated one from the Alexandria database"}, "ground_state": {"method": "r²SCAN+U", "program": "dft", "energy_above_hull_meV_per_atom": 19, "magnetic_order": "antiferromagnetic"}, "notes_on_the_results": {"notes": ["By Löwdin's projections, Cu's d orbitals hold 9.23 electrons, and dxy + dx²−y² − (dxz + dyz)/2 − dz² is +0.73, with z along the axis of Vzz. These counts move charge from anions to cations, so they compare only between sites with like neighbours, and to about 0.03 electron. A positive imbalance makes Vzz more positive, but uneven p orbitals, which aren't counted, often outweigh it.", "The remaining notes are on the crystal's structure and ground state.", "The electrons with a U may settle in several states, and this is the lowest that a search found in this cell."]}, "run_times": {"this_property": ["r²SCAN+U single point with electric field gradients (20 atoms, 180 k-points, spin-polarised): 77 s on 16 vCPUs (AMD EPYC).", "r²SCAN+U single point (20 atoms, 180 k-points, spin-polarised): 51 s on 16 vCPUs (AMD EPYC).", "Together these used 34 vCPU-minutes."]}}